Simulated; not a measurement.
{"material": "amorphous Sc₂Ti₂O₇ on Si", "family": "amorphous insulators on silicon, germanium and other cubic channels", "design": {"channel": "Si", "host": "Ti", "guest": "Sc", "share": 0.5, "nitrogen": 0}, "what": "one cell of amorphous Sc₂Ti₂O₇", "formula": "Sc20Ti20O70", "method": "Quenched from the melt with the learned potential PET-MAD, which also gave the vibrations, and relaxed with its cell in r²SCAN (our DFT code). The gap with vibrations is from one snapshot, so its difference from the gap at rest is noisy. A gap is at Γ. It passes over one filled level for every 20 anions, and up to as many empty ones that are spread over fewer than ten atoms. The optical permittivity is from r²SCAN in VASP.", "check_against_measurements": {"summary": "This method failed its check, against internal photoemission from one group on 12 channels and photoemission from seven groups on silicon. Between channels, a change in the insulator's conduction edge over the channel's valence edge was 0.68 eV off (root mean square), where 0.5 was allowed and predicting no change gives 0.70. A change of insulator was 0.69 eV off for electrons, against 0.64, and 0.87 for holes, against 0.92. Without silica, both were about twice as far off as predicting no change. Against internal photoemission, the conduction edges of insulators other than silica lay 0.5 eV too low on silicon, on average, and 0.5 eV too high on germanium. Barriers for holes were 0.7 eV too high on average, and Al₂O₃'s and HfO₂'s on silicon 0.9 to 2.3 eV too high. Nine of the alloy channels weren't compared, SiGe among them. The channel's gap, which the barrier for electrons subtracts, is unchecked, as are the density, the permittivity and the bonds.", "properties": {}}, "caveats": ["By our own rule, a cell is partly crystallised if its cations' strongest Bragg peak is over half a perfect crystal's. Glassy ones have 0.15 to 0.4 of it, and some lie between.", "The hybrid's gaps of these glasses can miss those of real films by about 2 eV either way. Silica's is 9.9 eV against a measured 8.9 (Afanas'ev and Stesmans, 2000)."], "quench_ps": 14.7, "partly_crystallised": false, "density_g_cm3": 3.711, "optical_permittivity_zz": 4.599, "gap_ev": {"r2scan": 3.577, "hse06": 4.761, "dielectric_dependent_pbe0": 5.212, "dielectric_dependent_pbe0_with_vibrations": 4.944}, "cations": {"Sc": {"anions_around": 6.2, "median_bond_angstrom": 2.133}, "Ti": {"anions_around": 5.5, "median_bond_angstrom": 1.93}}, "largest_force_left_ev_angstrom": 0.049, "structure_from_learned_potential": {"lattice_angstrom": [[11.155, 0.0, 0.0], [0.0, 11.155, 0.0], [0.0, 0.0, 11.155]], "sites_fractional": [["O", 0.5422, 0.6871, 0.0464], ["Sc", 0.2266, 0.2521, 0.9998], ["O", 0.8471, 0.3669, 0.4741], ["O", 0.23, 0.6227, 0.302], ["Sc", 0.7094, 0.053, 0.0345], ["O", 0.2065, 0.8887, 0.7064], ["Sc", 0.8684, 0.6176, 0.2146], ["O", 0.4941, 0.6992, 0.4024], ["O", 0.9958, 0.7623, 0.8372], ["Ti", 0.3376, 0.2839, 0.7383], ["O", 0.8786, 0.9424, 0.266], ["Ti", 0.6616, 0.6246, 0.3882], ["O", 0.9284, 0.9125, 0.5224], ["Ti", 0.4092, 0.9975, 0.2756], ["O", 0.6986, 0.8079, 0.4486], ["O", 0.4901, 0.7548, 0.6784], ["O", 0.7035, 0.538, 0.861], ["Ti", 0.3376, 0.7325, 0.3706], ["Sc", 0.2914, 0.0046, 0.566], ["O", 0.7609, 0.2463, 0.784], ["O", 0.1177, 0.272, 0.4122], ["Sc", 0.697, 0.9118, 0.284], ["Sc", 0.6871, 0.353, 0.9141], ["O", 0.4088, 0.9013, 0.9037], ["Ti", 0.6805, 0.7643, 0.0559], ["O", 0.7832, 0.6089, 0.5043], ["O", 0.5065, 0.2976, 0.7366], ["O", 0.2912, 0.3956, 0.8793], ["Sc", 0.9634, 0.3072, 0.0795], ["Ti", 0.9777, 0.3635, 0.3765], ["O", 0.1748, 0.3444, 0.6919], ["O", 0.0604, 0.0375, 0.8713], ["Ti", 0.876, 0.1225, 0.2581], ["O", 0.8722, 0.2957, 0.2479], ["O", 0.8862, 0.1379, 0.0131], ["Ti", 0.0081, 0.8407, 0.2521], ["O", 0.0134, 0.8895, 0.0782], ["Ti", 0.5878, 0.6315, 0.7956], ["O", 0.3049, 0.1599, 0.8437], ["Ti", 0.513, 0.8956, 0.7831], ["O", 0.0015, 0.6908, 0.5909], ["Sc", 0.8949, 0.4967, 0.5955], ["Ti", 0.5092, 0.2548, 0.1174], ["O", 0.2101, 0.8035, 0.9688], ["O", 0.5759, 0.4867, 0.4361], ["O", 0.4466, 0.101, 0.1581], ["O", 0.0635, 0.568, 0.9743], ["Ti", 0.7806, 0.9023, 0.8057], ["Ti", 0.402, 0.4754, 0.9836], ["O", 0.5745, 0.3013, 0.249], ["O", 0.6209, 0.2028, 0.9999], ["O", 0.0479, 0.694, 0.1581], ["O", 0.616, 0.2818, 0.5321], ["Sc", 0.9336, 0.1792, 0.8182], ["O", 0.4395, 0.5811, 0.8416], ["O", 0.3027, 0.1868, 0.6061], ["O", 0.0432, 0.4696, 0.5036], ["O", 0.0058, 0.4973, 0.2781], ["O", 0.3555, 0.875, 0.4579], ["O", 0.9486, 0.4853, 0.7636], ["O", 0.3644, 0.8362, 0.2191], ["O", 0.1297, 0.9051, 0.3223], ["O", 0.5493, 0.4199, 0.0136], ["Sc", 0.1273, 0.0882, 0.35], ["O", 0.5458, 0.9734, 0.364], ["O", 0.7223, 0.0928, 0.2136], ["Sc", 0.5302, 0.8594, 0.5108], ["Ti", 0.1025, 0.755, 0.7104], ["Sc", 0.1162, 0.4544, 0.8247], ["O", 0.9819, 0.207, 0.6434], ["O", 0.9452, 0.7224, 0.3582], ["O", 0.3163, 0.5881, 0.0692], ["O", 0.1897, 0.6235, 0.7523], ["O", 0.3042, 0.0808, 0.3669], ["O", 0.7407, 0.5166, 0.2901], ["Sc", 0.8753, 0.5571, 0.9131], ["Ti", 0.0364, 0.0426, 0.0312], ["Sc", 0.2399, 0.9872, 0.876], ["Ti", 0.5326, 0.4153, 0.5885], ["O", 0.6227, 0.9087, 0.1125], ["O", 0.2017, 0.0716, 0.0415], ["O", 0.0316, 0.1277, 0.1892], ["O", 0.4727, 0.9869, 0.6445], ["O", 0.1253, 0.0667, 0.5336], ["O", 0.8311, 0.6739, 0.043], ["O", 0.8388, 0.4062, 0.0018], ["O", 0.8763, 0.0175, 0.741], ["O", 0.7392, 0.0739, 0.557], ["Sc", 0.6873, 0.3539, 0.3711], ["Sc", 0.3792, 0.7646, 0.0516], ["Sc", 0.3475, 0.6188, 0.6615], ["Ti", 0.8475, 0.7732, 0.5344], ["O", 0.604, 0.5409, 0.6585], ["O", 0.7874, 0.7845, 0.6841], ["O", 0.6431, 0.0071, 0.8059], ["O", 0.3744, 0.4486, 0.613], ["O", 0.2508, 0.6799, 0.5186], ["O", 0.9301, 0.1313, 0.4086], ["Sc", 0.6379, 0.1653, 0.6772], ["Sc", 0.1537, 0.535, 0.1537], ["O", 0.633, 0.7858, 0.8574], ["O", 0.7135, 0.732, 0.2319], ["Sc", 0.0943, 0.6216, 0.4305], ["Ti", 0.8956, 0.0651, 0.568], ["Ti", 0.1345, 0.2333, 0.5747], ["Ti", 0.0645, 0.7452, 0.9923], ["O", 0.0567, 0.2883, 0.9126], ["O", 0.7982, 0.9017, 0.9651], ["O", 0.1286, 0.3613, 0.1203], ["O", 0.3624, 0.3318, 0.0858]]}, "structure_after_r2scan": {"lattice_angstrom": [[10.952, -0.423, -0.1], [-0.423, 10.841, 0.287], [-0.1, 0.287, 11.243]], "sites_fractional": [["O", 0.5391, 0.6535, 0.0479], ["Sc", 0.2393, 0.2653, 0.0321], ["O", 0.8163, 0.3404, 0.4711], ["O", 0.223, 0.6291, 0.3147], ["Sc", 0.7016, 0.0433, 0.0043], ["O", 0.2167, 0.9, 0.7147], ["Sc", 0.8579, 0.6019, 0.2194], ["O", 0.4918, 0.7036, 0.4087], ["O", 0.9971, 0.7521, 0.843], ["Ti", 0.337, 0.2889, 0.7663], ["O", 0.872, 0.9463, 0.2919], ["Ti", 0.6384, 0.6083, 0.4427], ["O", 0.9206, 0.9154, 0.5334], ["Ti", 0.4085, 0.0101, 0.28], ["O", 0.7039, 0.7874, 0.4453], ["O", 0.4996, 0.7732, 0.6656], ["O", 0.7258, 0.5282, 0.7951], ["Ti", 0.3378, 0.7423, 0.3818], ["Sc", 0.2972, 0.0136, 0.5697], ["O", 0.7721, 0.2696, 0.7366], ["O", 0.1291, 0.2889, 0.4167], ["Sc", 0.6892, 0.9, 0.2596], ["Sc", 0.6801, 0.3464, 0.8764], ["O", 0.4111, 0.8982, 0.9036], ["Ti", 0.689, 0.7469, 0.041], ["O", 0.7835, 0.5839, 0.5431], ["O", 0.517, 0.3106, 0.7376], ["O", 0.3091, 0.4072, 0.893], ["Sc", 0.9621, 0.3141, 0.0749], ["Ti", 0.9657, 0.3504, 0.3937], ["O", 0.166, 0.3156, 0.7291], ["O", 0.0691, 0.0438, 0.8669], ["Ti", 0.8669, 0.1279, 0.2555], ["O", 0.8669, 0.3013, 0.2398], ["O", 0.8805, 0.1381, 0.9796], ["Ti", 0.9929, 0.8454, 0.2593], ["O", 0.9976, 0.8939, 0.0837], ["Ti", 0.6159, 0.6415, 0.7539], ["O", 0.3296, 0.1666, 0.8782], ["Ti", 0.5132, 0.8966, 0.7832], ["O", 0.0167, 0.7046, 0.597], ["Sc", 0.8619, 0.4277, 0.6255], ["Ti", 0.5238, 0.2597, 0.0965], ["O", 0.2072, 0.8168, 0.9931], ["O", 0.5279, 0.4618, 0.4221], ["O", 0.4366, 0.1061, 0.1466], ["O", 0.0617, 0.5645, 0.9876], ["Ti", 0.7853, 0.8947, 0.7994], ["Ti", 0.4348, 0.5052, 0.9929], ["O", 0.6102, 0.2841, 0.2231], ["O", 0.6121, 0.1926, 0.9715], ["O", 0.0327, 0.693, 0.1681], ["O", 0.5743, 0.2615, 0.5224], ["Sc", 0.9553, 0.1997, 0.8063], ["O", 0.4733, 0.581, 0.8251], ["O", 0.3106, 0.1932, 0.6256], ["O", 0.0196, 0.4524, 0.5245], ["O", 0.0003, 0.4946, 0.2982], ["O", 0.3708, 0.8953, 0.4601], ["O", 0.9701, 0.462, 0.768], ["O", 0.366, 0.8458, 0.2275], ["O", 0.1222, 0.9196, 0.3205], ["O", 0.5719, 0.4182, 0.9942], ["Sc", 0.1309, 0.1077, 0.3492], ["O", 0.5613, 0.9856, 0.3486], ["O", 0.7276, 0.0735, 0.1776], ["Sc", 0.5561, 0.8931, 0.5099], ["Ti", 0.1139, 0.7562, 0.7218], ["Sc", 0.135, 0.4598, 0.8435], ["O", 0.9794, 0.2136, 0.6245], ["O", 0.939, 0.7151, 0.3745], ["O", 0.3171, 0.601, 0.0686], ["O", 0.2092, 0.629, 0.7632], ["O", 0.31, 0.1025, 0.3639], ["O", 0.7186, 0.5349, 0.3245], ["Sc", 0.8868, 0.555, 0.8946], ["Ti", 0.0273, 0.0523, 0.0221], ["Sc", 0.2445, 0.9939, 0.8973], ["Ti", 0.4943, 0.3981, 0.5771], ["O", 0.599, 0.8848, 0.0885], ["O", 0.1939, 0.0766, 0.0552], ["O", 0.0145, 0.1374, 0.1791], ["O", 0.4804, 0.0087, 0.6504], ["O", 0.1311, 0.0761, 0.5307], ["O", 0.8174, 0.6389, 0.0319], ["O", 0.8362, 0.3913, 0.9728], ["O", 0.8771, 0.0274, 0.7371], ["O", 0.7138, 0.0456, 0.5554], ["Sc", 0.6597, 0.3497, 0.3722], ["Sc", 0.4021, 0.779, 0.0645], ["Sc", 0.3614, 0.6198, 0.6592], ["Ti", 0.8567, 0.7538, 0.5349], ["O", 0.5606, 0.5616, 0.6087], ["O", 0.7721, 0.7711, 0.6868], ["O", 0.6527, 0.0075, 0.8095], ["O", 0.3446, 0.4379, 0.6195], ["O", 0.2542, 0.6831, 0.5264], ["O", 0.9289, 0.1472, 0.4082], ["Sc", 0.6235, 0.1589, 0.6643], ["Sc", 0.1594, 0.5437, 0.1643], ["O", 0.6284, 0.7784, 0.8562], ["O", 0.7523, 0.7486, 0.198], ["Sc", 0.0853, 0.6113, 0.4442], ["Ti", 0.8805, 0.0652, 0.5637], ["Ti", 0.1467, 0.2412, 0.578], ["Ti", 0.056, 0.752, 0.0072], ["O", 0.0733, 0.284, 0.9367], ["O", 0.8011, 0.8872, 0.9591], ["O", 0.137, 0.3654, 0.1388], ["O", 0.3877, 0.3574, 0.1026]]}, "run_times": ["r²SCAN and HSE06 on the channel's crystal in our DFT code (8 atoms): 26 s on 16 vCPUs (Intel Xeon).", "melt, quench and vibrations of the glass with PET-MAD, 6 runs (110 atoms): 2,311 to 3,301 s each on 4 vCPUs (AMD EPYC).", "r²SCAN relaxation of the glass in our DFT code, 6 runs (110 atoms): 186 to 826 s each on 16 vCPUs (AMD EPYC, Intel Xeon).", "levels of the glass in our DFT code, once with HSE06 and twice with dielectric-dependent PBE0, 6 runs (110 atoms): 238 to 871 s each on 16 vCPUs (AMD EPYC, Intel Xeon).", "melt and quench of the insulator on the channel with PET-MAD, 10 runs (225 atoms): 1,174 to 2,610 s each on 16 vCPUs (AMD EPYC).", "r²SCAN relaxation of the stack in our DFT code, 10 runs (225 atoms): 157 to 649 s each on 16 vCPUs (AMD EPYC, Intel Xeon)."]}